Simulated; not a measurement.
{"property": "core-level binding energies and their shifts (XPS)", "surface": "Ru(0001), with a quarter layer of O in hcp hollows (2×2)", "species": "What this step leaves on the surface.", "step": "Dissociative adsorption, on Ru(0001), with a quarter layer of O in hcp hollows (2×2): MeOH dissociates at a bond to H", "equation": "MeOH → OMe* + H*", "notation": "A star marks what is bound to the surface.", "molecules": ["MeOH, methanol"], "structure_from": "r²SCAN+rVV10 in our DFT code relaxed it, after a search with a learned potential. In that functional the step's energy is -1.11 eV, where a negative one is downhill. That doesn't show that the step occurs, and the product may have lower forms.", "series": ["Core levels after a step on several surfaces: MeOH dissociates at a bond to H, changing the surface", "Core levels after a step on Ru(0001), with a quarter layer of O in hcp hollows (2×2): HY dissociates at a bond to H, changing the molecule HY"], "slab": "The slab was cut from the bulk crystal, with 4 atomic layers. The lowest 2 are held at the bulk's places. Here its cell has 64 Ru, 5 O, C and 4 H in all, on 1.01 nm², which makes 0.99 of the added species per nm².", "definition": "A binding energy is the energy that takes one electron out of that atom's core shell, with the other electrons relaxed and the nuclei held, as in the main line of an X-ray photoelectron spectrum (XPS). It counts from the Fermi level. For a shift from a gas, the clean face's work function is added. A shift is this line less the other, so that a positive one is a higher binding energy. Its initial-state part is the change in the depth of the shell's Kohn–Sham level without a hole, and its final-state part is the rest, which is negative where the hole is better screened. Satellites, multiplets and vibrations are left out.", "method": "Plane-wave PAW DFT in VASP 6.6.1, in r²SCAN, RPBE and PBEsol, all on that one structure, with a cutoff of 450 eV, real-space projectors, Gaussian smearing of 0.15 eV, a shifted 3×3 mesh, and the Coulomb kernel cut off across the vacuum. The PAW files are Ru, O, C and H. Each energy is the difference of two self-consistent total energies, with and without the hole (ΔSCF). The hole is spherical and has no spin, and the rest of the core is frozen. The runs have no spin. The electron goes to the Fermi level. Our own classical correction, for a charge and its mirror image with the calculated dipole, takes out the repulsion of the hole's periodic images. Charges are Bader's, from critic2, and count the hole's own. They're only a rough guide to a shift, since a hole makes its atom's basin swell, and the border between two atoms of one element moves easily. So a species' gain of Bader electrons overstates what the hole draws from the slab, most of all where its atom is bonded to the surface. A bond here is a distance within about 0.4 Å of the sum of two covalent radii.", "scale": "The calculation gives only differences, so each functional is made to match one measured line of each element, which no shift depends on: O 1s at 539.9 eV in H2O gas (as given by Ozaki et al., 2016); C 1s at 290.84 eV in CH4 gas (as given by Wang and Chong, 2025); Ru 3d5/2 at 280 eV from the Fermi level in ruthenium (as given by the X-Ray Data Booklet).", "known_errors": "Our lab check was on faces of metals, clean and with atoms or small molecules. r²SCAN missed 19 measured shifts of the substrate's own top atoms by 0.07 eV on average, or 20% of their mean size (RPBE by 0.06 eV and PBEsol by 0.06 eV), and by 0.1 at most, and had the right sign in 15 of the 15 of 0.2 eV or more. It missed 34 binding energies by 0.20 eV on average, or 0.05% (RPBE by 0.26 eV and PBEsol by 0.27 eV), and by 0.7 at most. In a change of those from one species or surface to another it missed by 0.29 eV, or 23% of the changes' mean size. That met our own marks. On the molecules by which we chose the PAW files, r²SCAN's shifts differed on average from those of all-electron PySCF, whose whole core relaxes, by 0.03 eV for O (2%; 8 molecules; 0.05 eV in the final-state part alone), 0.05 eV for C (1%; 10 molecules; 0.03 eV in the final-state part alone) and 0.34 eV for Ru (5%; 3 molecules; 0.07 eV in the final-state part alone). In tests on Al, Cu or Ru, a line moved by 0.02 eV on average and 0.07 at most with the holes twice as far apart, at the same coverage (6 holes, in PBEsol); by 0.01 eV on average and 0.02 at most with a finer k-mesh (6 holes, in PBEsol); by 0.04 eV on average and 0.14 at most with a cutoff of 600 eV and exact projectors (6 holes, in r²SCAN). At the top of a tall species the holes' distance moved one by 0.11 eV. No thicker slab of a metal was tested. No shift of a surface species from a free molecule was checked against measurements, and such a one also has the error of the face's vacuum level. The lines are for this coverage, and include the field of the species in the other cells. In three PBEsol tests outside metals, a quarter of the coverage moved a line by 0.14 to 0.37 eV, or 14 to 27% of the species' change to the vacuum level. A line also depends on its structure: bonds 0.02 Å shorter moved one molecule's Hf 4f by 0.22 eV.", "not_calculated": "The lines of 1 further sort of atom in or beside the species.", "substrate": {"about": "Its own lines are of a hole in a supercell of 96 atoms of the bulk crystal, at the slab's calculated lattice. The scales' crystals have lattices of their own, so even a pure metal's line can differ a little from the one that sets its scale.", "binding_energy_eV": {"Ru 3d5/2": {"r²SCAN": 279.99, "RPBE": 280.0, "PBEsol": 279.99}}, "clean_face's_work_function_eV": {"r²SCAN": 5.21, "RPBE": 5.02, "PBEsol": 5.3}, "work_function_with_the_species_in_r²SCAN_eV": 4.67}, "lines": [{"line": "O 1s", "atom": "O1", "which_is": "O in CH3O, bonded to C, and to 3 Ru of the surface", "atoms_like_it_with_itself": 1, "bond_lengths_ang": {"C": [1.43], "surface Ru": [2.12, 2.13, 2.15]}, "height_over_the_clean_face's_outermost_heavy_atom_ang": 0.4, "binding_energy_eV": {"r²SCAN": 531.36, "RPBE": 531.44, "PBEsol": 531.66}, "shifts": [{"from": "free MeOH's O bonded to H and C", "eV": {"r²SCAN": -2.53, "RPBE": -2.63, "PBEsol": -2.22}, "initial-state_part_in_r²SCAN_eV": 2.4, "final-state_part_in_r²SCAN_eV": -4.93}], "in_r²SCAN": {"bader_charge_without_and_with_the_hole_e": [-1.04, -0.7], "species'_gain_of_bader_electrons_with_the_hole": 0.56, "correction_for_the_hole's_images_already_included_eV": -0.02}}, {"line": "C 1s", "atom": "C2", "which_is": "C in CH3O, bonded to 3 H and O", "atoms_like_it_with_itself": 1, "bond_lengths_ang": {"H": [1.09, 1.09, 1.09], "O": [1.43]}, "height_over_the_clean_face's_outermost_heavy_atom_ang": 1.8, "binding_energy_eV": {"r²SCAN": 285.8, "RPBE": 285.81, "PBEsol": 285.74}, "shifts": [{"from": "free MeOH's C bonded to 3 H and O", "eV": {"r²SCAN": -1.49, "RPBE": -1.6, "PBEsol": -1.44}, "initial-state_part_in_r²SCAN_eV": 1.25, "final-state_part_in_r²SCAN_eV": -2.74}], "in_r²SCAN": {"bader_charge_without_and_with_the_hole_e": [0.49, -0.62], "species'_gain_of_bader_electrons_with_the_hole": 0.45, "correction_for_the_hole's_images_already_included_eV": -0.1}}, {"line": "Ru 3d5/2", "atom": "Ru3", "which_is": "surface Ru bonded to H, O and 9 Ru, and to O of the species", "atoms_like_it_with_itself": 1, "bond_lengths_ang": {"H": [1.86], "O": [2.04], "Ru": "2.59 to 2.84", "species O": [2.13]}, "height_over_the_clean_face's_outermost_heavy_atom_ang": -1.1, "binding_energy_eV": {"r²SCAN": 280.27, "RPBE": 280.25, "PBEsol": 280.25}, "shifts": [{"from": "the substrate's own line", "eV": {"r²SCAN": 0.27, "RPBE": 0.25, "PBEsol": 0.25}, "initial-state_part_in_r²SCAN_eV": 0.35, "final-state_part_in_r²SCAN_eV": -0.08}], "in_r²SCAN": {"bader_charge_without_and_with_the_hole_e": [0.44, 0.1], "correction_for_the_hole's_images_already_included_eV": 0.0}}, {"line": "Ru 3d5/2", "atom": "Ru4", "which_is": "surface Ru bonded to H, O and 9 Ru", "atoms_like_it_with_itself": 1, "bond_lengths_ang": {"H": [1.9], "O": [2.01], "Ru": "2.59 to 2.82"}, "height_over_the_clean_face's_outermost_heavy_atom_ang": -1.1, "binding_energy_eV": {"r²SCAN": 280.0, "RPBE": 279.99, "PBEsol": 279.99}, "shifts": [{"from": "the substrate's own line", "eV": {"r²SCAN": 0.01, "RPBE": 0.0, "PBEsol": 0.0}, "initial-state_part_in_r²SCAN_eV": 0.1, "final-state_part_in_r²SCAN_eV": -0.09}], "in_r²SCAN": {"bader_charge_without_and_with_the_hole_e": [0.27, -0.05], "correction_for_the_hole's_images_already_included_eV": 0.0}}, {"line": "Ru 3d5/2", "atom": "Ru5", "which_is": "surface Ru bonded to O and 9 Ru, and to O of the species", "atoms_like_it_with_itself": 1, "bond_lengths_ang": {"O": [2.03], "Ru": "2.59 to 2.86", "species O": [2.15]}, "height_over_the_clean_face's_outermost_heavy_atom_ang": -1.1, "binding_energy_eV": {"r²SCAN": 280.27, "RPBE": 280.24, "PBEsol": 280.25}, "shifts": [{"from": "the substrate's own line", "eV": {"r²SCAN": 0.27, "RPBE": 0.25, "PBEsol": 0.26}, "initial-state_part_in_r²SCAN_eV": 0.33, "final-state_part_in_r²SCAN_eV": -0.06}], "in_r²SCAN": {"bader_charge_without_and_with_the_hole_e": [0.37, 0.05], "correction_for_the_hole's_images_already_included_eV": 0.0}}, {"line": "Ru 3d5/2", "atom": "Ru6", "which_is": "surface Ru bonded to 9 Ru, and to O of the species", "atoms_like_it_with_itself": 1, "bond_lengths_ang": {"Ru": "2.56 to 2.73", "species O": [2.12]}, "height_over_the_clean_face's_outermost_heavy_atom_ang": -1.2, "binding_energy_eV": {"r²SCAN": 279.69, "RPBE": 279.7, "PBEsol": 279.72}, "shifts": [{"from": "the substrate's own line", "eV": {"r²SCAN": -0.31, "RPBE": -0.29, "PBEsol": -0.27}, "initial-state_part_in_r²SCAN_eV": -0.23, "final-state_part_in_r²SCAN_eV": -0.08}], "in_r²SCAN": {"bader_charge_without_and_with_the_hole_e": [0.16, -0.14], "correction_for_the_hole's_images_already_included_eV": 0.0}}], "agreement_of_the_functionals": {"shifts_whose_sign_they_agree_on": 5, "shifts_whose_sign_they_disagree_on": 0, "other_shifts_within_0.1_eV_of_zero_in_one_or_more": 1, "their_mean_span": "0.11 eV, or 14% of the shifts' mean size"}, "clean_face's_top_atoms'_binding_energies_in_r²SCAN_eV": ["O bonded to 3 Ru, 0.0 Å deep: 530.12", "Ru bonded to O and 9 Ru, 1.1 Å deep: 280.10", "Ru bonded to 9 Ru, 1.2 Å deep: 279.49", "Ru bonded to 12 Ru, 3.2 Å deep: 280.20"], "structure": {"about": "In Å, with z along the outward normal. The atoms with lines are numbered, and the rest of the species and the slab's nearest atoms follow.", "cell_ang": [[10.788, 0.0, 0.0], [-5.394, 9.343, 0.0], [0.0, 0.0, 20.0]], "atoms": ["O1 0.00 0.00 0.00", "C2 -0.01 0.01 1.43", "Ru3 -1.45 -0.68 -1.41", "Ru4 -2.77 1.61 -1.47", "Ru5 -0.17 1.58 -1.46", "Ru6 1.21 -0.72 -1.59", "H 0.87 0.55 1.78", "H -0.92 0.50 1.77", "H 0.01 -1.02 1.78", "H -2.89 0.01 -0.45", "O -4.20 2.44 -0.33", "O 1.29 2.44 -0.36", "O -1.45 -2.41 -0.34", "Ru 1.25 -2.31 -3.58", "Ru 2.61 0.06 -3.58", "Ru -0.14 0.06 -3.63", "Ru -1.46 2.36 -3.58", "Ru -2.79 0.05 -3.57", "Ru -1.46 3.93 -1.58", "Ru -4.15 2.38 -3.64", "Ru 1.23 2.39 -3.63", "Ru 2.68 1.57 -1.50", "Ru -0.03 -3.14 -1.50", "Ru 2.51 -3.11 -1.49", "Ru 3.94 -0.64 -1.49", "Ru -4.18 -0.74 -1.56", "Ru -1.47 -2.28 -3.63", "Ru -4.15 4.04 -1.49", "Ru -5.58 1.56 -1.48", "Ru 1.23 4.05 -1.49", "Ru -2.89 -3.12 -1.49", "O 3.94 -2.28 -0.35"]}, "run_times": ["the ground state of a slab in VASP, in PBEsol and then RPBE and then r²SCAN (74 atoms): 1,659 s on 16 vCPUs (AMD EPYC).", "a core hole of a slab in VASP, in PBEsol and then RPBE and then r²SCAN, 6 runs (74 atoms): 1,175 to 2,111 s each on 16 vCPUs (AMD EPYC, Intel Xeon)."]}